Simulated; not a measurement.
{"formula": "BaYIO6", "space_group": "P312", "property": "effective masses", "method": {"name": "r²SCAN without spin–orbit coupling or phonons, as the bare bands' conductivity masses, averaged over each edge's carriers at 300 K", "program": "The DFT code and BoltzTraP2 26.3.1", "known_error": "We have no test on bands as narrow as its holes', whose masses depend strongly on the functional, and whose real carriers often hop as small polarons, while in our tests the electrons' masses of 12 semiconductors were 8% off HSE06's."}, "notes": ["A carrier's mass is the harmonic mean over directions.", "The distance to the next band is the least at one k-point, among the states within 0.1 eV of the edge.", "A density-of-states mass gives the effective density of states at 300 K, and can lie under the conductivity mass where a band isn't parabolic.", "The remaining notes are on the crystal's structure and ground state.", "The gap in r²SCAN is typically 20 to 30% too narrow, by our tests."], "values": {"electron_mass_mₑ": 0.64, "electron_masses_by_direction_mₑ": {"in the ab plane": 0.63, "along c": 0.66}, "electron_density_of_states_mass_mₑ": 0.62, "effective_density_of_conduction_states_at_300_K_per_cm3": 1.2e+19, "conduction_bottom_at": "Γ", "distance_to_the_next_conduction_band_eV": 3.57, "hole_mass_mₑ": 4.5, "hole_masses_by_direction_mₑ": {"in the ab plane": 4.2, "along c": 5.2}, "hole_density_of_states_mass_mₑ": 3.6, "effective_density_of_valence_states_at_300_K_per_cm3": 1.7e+20, "valence_top_at": "Γ", "distance_to_the_next_valence_band_eV": 0.12}, "structure": {"cell": {"a": 5.628, "c": 5.533}, "sites": [["Ba", "1a", 0, 0, 0], ["Y", "1d", "1/3", "2/3", 0.5], ["I", "1f", "2/3", "1/3", 0.5], ["O", "6l", 0.4017, 0.0488, 0.6952]], "relaxed_in": "r²SCAN", "starting_structure": "a calculated one from the Alexandria database"}, "ground_state": {"method": "r²SCAN", "program": "dft", "energy_above_hull_meV_per_atom": 28, "magnetic_order": "none"}, "run_times": {"this_property": ["r²SCAN single point with band energies, 3 runs (9 atoms, 4×4×4 k-mesh): from 15 s (bands at 37 k-points) to 25 s (bands at 89 k-points) on 4 vCPUs (Intel Xeon), summing to 62 s.", "r²SCAN single point with band energies, 2 runs (9 atoms, 4×4×4 k-mesh, bands at 320 k-points): 10 to 13 s each on 16 vCPUs (Intel Xeon).", "BoltzTraP2, band interpolation and Boltzmann transport (9 atoms, 4 bands, 163 irreducible k-points): 5 s on 4 vCPUs (AMD EPYC).", "Together these used 11 vCPU-minutes."]}}